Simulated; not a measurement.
{"formula": "Sc3HgO", "space_group": "Pm-3m", "property": "plasma frequency and Fermi velocity", "method": {"name": "r²SCAN", "program": "The DFT code and BoltzTraP2 26.3.1", "known_error": "In our tests on 28 metals, its plasma frequencies missed the measured ones by 13% in the median and were mostly too high, most of all in the magnets Fe and FeSn, at 1.7 and 2.6 times the measured."}, "notes": ["BoltzTraP2 interpolated the bands from 110 irreducible k-points. The sums over the Fermi surface are at 300 K, without spin–orbit coupling. The plasma frequency is Drude's, unscreened. All electrons are taken to have one mean free path λ, which isn't calculated. Correlations that make electrons heavier are left out."], "structure": {"cell": {"a": 4.397}, "sites": [["Sc", "3c", 0, 0.5, 0.5], ["Hg", "1a", 0, 0, 0], ["O", "1b", 0.5, 0.5, 0.5]], "relaxed_in": "r²SCAN", "starting_structure": "a calculated one from the Open Quantum Materials Database"}, "values": {"plasma_frequency_eV": 2.97, "rms_fermi_velocity_1e5_m_per_s": 3.61, "resistivity_times_mean_free_path_1e-16_ohm_m2": 20.2}, "ground_state": {"method": "r²SCAN", "program": "dft", "energy_above_hull_meV_per_atom": 0, "magnetic_order": "none"}, "notes_on_the_results": {"notes": ["On their own k-mesh, these sums have 0.44 states per eV and atom at the Fermi level."]}, "run_times": {"this_property": ["r²SCAN single point with band energies, 3 runs (5 atoms, 500 k-points): from 6 s (bands at 44 k-points) to 19 s (bands at 320 k-points) on 4 vCPUs (Intel Xeon), summing to 38 s.", "BoltzTraP2, band interpolation and Boltzmann transport, 2 runs (5 atoms, 2 bands): 4 s (44 irreducible k-points) and 6 s (110 irreducible k-points) on 4 vCPUs (Intel Xeon).", "Together these used 3.2 vCPU-minutes."]}}